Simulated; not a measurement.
{"material": "A free film of non-polar orthorhombic (Pbcn) ZrO2 with (101) faces, 8 layers of cations thick, at its crystal's own lattice, with 2 × (H2O taken up) on each face of the cell", "series": ["A free film of non-polar orthorhombic (Pbcn) ZrO2 with (101) faces, 8 layers of cations thick, at its crystal's own lattice, with both faces ended alike. What changes is the ending.", "A free film of ZrO2 with faces that come from the fluorite cube's {110}, 8 layers of cations thick, at its crystal's own lattice, with 2 × (H2O taken up) on each face of the cell. What changes is the phase and its face.", "A free film of a compound in the phase non-polar orthorhombic (Pbcn) with (101) faces, 8 layers of cations thick, at its crystal's own lattice, with 2 × (H2O taken up) on each face of the cell. What changes is the compound.", "A free film of non-polar orthorhombic (Pbcn) ZrO2 with (101) faces, 8 layers of cations thick, at its crystal's own lattice, with n × (H2O taken up) on each face of the cell. What changes is the number n."], "method": "Plane-wave PAW DFT in VASP 6.6.1, with static nuclei and a 600 eV cutoff, on a neutral periodic film of Zr16O36H8 with 14 Å of vacuum and a dipole correction. It was cut from the crystal's r²SCAN+rVV10 structure (indexed on a cell of 5.029, 5.615 and 5.183 Å at 90.0°, 90.0° and 90.0°), with a face of 5.615 × 7.222 Å at 90.0°. Energies are on a 2×1 k-mesh that is shifted off Γ. Levels are on a 2×2 one with Γ, which can miss a band's edge, and so are HSE06's energies, as differences from r²SCAN+rVV10's. One-shot HSE06 is HSE06's energy and levels on r²SCAN+rVV10's orbitals, without self-consistency. There is no vibrational energy, substrate or electrode. The learned potential PET-MAD, with an electrostatic term of ours, relaxed 1501 arrangements of a face on 2 cuts of the crystal, with the inside held, and then 80 whole films. It also relaxed 1 start made from the forms that like films take at another thickness or strain, in a smaller cell or in a like compound. With steps from PET-MAD, r²SCAN+rVV10 relaxed 2 structures, and this is the lowest that keeps the phase. The others ended -0.68 eV from it. No larger cell was searched, and no other phase unless this film or a like one fell into it. Every atom was free, with no symmetry. The other functionals' values are single points on that structure and on its crystal's. By our own marks, a film keeps its phase if at most a twentieth of its middle layers' bonds break, as few are new, and as vectors they lie within 0.35 Å of the crystal's on average. A bond that moves by over 1.2 Å counts as broken.", "known_errors": ["r²SCAN+rVV10's adsorption energies of water, with no vibrations, against 10 heats measured on oxides' powders: 39% off on average (our mark is 25%), and 10 are too large in size; the changes between them are 59% off (mark 50%), and 26 of 33 go the right way. This missed our marks.", "r²SCAN+rVV10's adsorption energies of water and ammonia, with no vibrations, against 6 from thermal desorption off single faces of TiO2 and MgO: 24% off on average (our mark is 25%), and 5 are too large in size; the changes between them are 40% off (mark 50%), and 6 of 6 go the right way. This met our marks.", "r²SCAN+rVV10's surface energies with water, against 7 measured on powders: 62% off on average (our mark is 25%), and 0 are too large in size; the changes between them are 92% off (mark 50%), and 13 of 17 go the right way. This missed our marks.", "The crystals' ionisation energies in HSE06, one-shot or self-consistent, against 9 from photoemission on oxides and GaN: 7% off on average (our mark is 10%), and 3 are too large in size; the changes between them are 71% off (mark 50%), and 24 of 27 go the right way. This missed our marks.", "A search with twice the effort, from another seed, found a lower form, by over 0.02 J/m², in 3 of 34 films with an ending or moved ions that keep their phase. The largest gain was 0.09 J/m², or 8% of their mean surface energy.", "The records give the forms so found, but a film with no such start may have missed as much.", "With hydrogen on the faces, the levels depend on which of several nearly tied arrangements is lowest. In 33 of our first 94 watered films with several forms, those within 0.1 eV of each other differed by over 0.5 eV in the vacuum's step, and by up to 1.9 eV, or 30% of an ionisation energy.", "In PBEsol, Quantum ESPRESSO's energies for each area differ from VASP's by 1.1% on average, in 82 of our bare films.", "On average over the 319 of our bare ZrO2 films that had both, one-shot HSE06 differs from self-consistent HSE06 by 0.2% in the energy for each area, +0.05 eV (+0.6%) in the ionisation energy and +0.12 eV (+2.4%) in the gap."], "doubts": ["Some of these results are doubtful; see the notes after them."], "thickness_at_the_crystal's_density_nm": 1.44, "r²SCAN+rVV10_phase": "Of the 66 bonds that its middle has as cut, it has broken 0, and it has made 0 new. As vectors they lie 0.20 Å from the crystal's. The coordination there is 5.6. So it keeps its phase. It is only metastable, as another film that was found lies 0.68 eV a cell (42 meV per cation) lower in r²SCAN+rVV10, at the same lattice. Of the 66 bonds that that one's middle has as cut, it has broken 6, and it has made 14 new. As vectors they lie 0.61 Å from the crystal's. The coordination there is 6.0. So it has left its phase, as it was cut. Of the compound's crystals that we calculated, each turned and strained to fit, the nearest to its middle is tetragonal (P4₂/nmc), with the atoms a root-mean-square 0.27 Å off, and the next is cubic P-43m (the rhombohedral R3m phase before any strain), at 0.35 Å. That is no close fit.", "energies": {"about": "The film's energy over that of its crystal and the gases, for the area of its two faces, so it's their mean. The cell takes up 4 H2O, as free molecules at 0 K.", "surface_energy_J_per_m2": {"r²SCAN+rVV10": 0.277, "r²SCAN": 0.186, "PBEsol": 0.148, "LDA": 0.065, "one-shot HSE06": 0.255, "spread_as_percent_of_the_main_value": 77}, "the_compound's_usual_phase": "monoclinic (P2₁/c)", "the_film's_energy_over_that_phase's_crystal_and_the_gases_meV_per_cation": {"r²SCAN+rVV10": 230.3, "r²SCAN": 184.7, "PBEsol": 206.4, "LDA": 218.8, "one-shot HSE06": 189.3}, "its_own_crystal's_part_of_that_meV_per_cation": {"r²SCAN+rVV10": 142.5, "r²SCAN": 125.9, "PBEsol": 159.5, "LDA": 198.1, "one-shot HSE06": 108.6}, "coverage": "4.93 × (H2O taken up) per nm²", "energy_of_the_change_from_the_bare_film_eV": {"for": "each (H2O taken up)", "r²SCAN+rVV10": -1.28, "r²SCAN": -1.148, "PBEsol": -1.012, "LDA": -1.357, "one-shot HSE06": -1.062, "methods_agree_on_the_sign": "yes"}}, "r²SCAN+rVV10_stress": {"about": "The film's stress beyond its crystal's, as the mean of its two faces. It's positive where a face would shrink, and x is along the cell's first axis.", "surface_stress_N_per_m": {"xx": 5.13, "yy": 1.51, "xy": -1.06}}, "levels_eV": {"the_top's_vacuum_over_the_bottom's": {"r²SCAN+rVV10": 0.0, "r²SCAN": 0.0, "PBEsol": 0.0, "LDA": 0.0}, "about_the_edges": "Against the vacuum beside each face. The film's own edges are its last filled and first empty levels, wherever in the film they lie. The crystal's edges are those of the bulk, placed by the mean potential at the middle layers' cations, so they leave out surface states and confinement.", "the_film's_own_edges": {"r²SCAN+rVV10": {"top": {"ionisation_energy": 6.9, "electron_affinity": 2.22}, "bottom": {"ionisation_energy": 6.91, "electron_affinity": 2.22}, "gap": 4.69}, "one-shot HSE06": {"top": {"ionisation_energy": 7.65, "electron_affinity": 1.73}, "bottom": {"ionisation_energy": 7.65, "electron_affinity": 1.73}, "gap": 5.92}}, "the_crystal's_edges": {"r²SCAN+rVV10": {"top": {"ionisation_energy": 7.01, "electron_affinity": 1.98}, "bottom": {"ionisation_energy": 7.01, "electron_affinity": 1.99}, "gap": 5.02}, "one-shot HSE06": {"top": {"ionisation_energy": 7.75, "electron_affinity": 1.48}, "bottom": {"ionisation_energy": 7.76, "electron_affinity": 1.48}, "gap": 6.28}}}, "r²SCAN+rVV10_structure": {"about": "Coordinations are Hoppe's effective ones, with their weighted bond lengths. An anion's charge is Bader's, with its hydrogens'. A face's anions are those down to 1.2 Å under its outer layer of cations.", "space_group_within_0.05_A": "P-1", "its_cut_leaves_two_like_faces": true, "the_crystal": {"coordination": 5.7, "bond_A": 2.096, "bader_charge_e": 2.69, "anions": ["8 O on 3 cations at 2.11 Å, -1.34 e"]}, "layers_of_cations_from_the_top": {"coordination": [5.5, 6.2, 5.6, 5.6, 5.6, 5.6, 6.2, 5.5], "bond_A": [2.095, 2.14, 2.106, 2.099, 2.099, 2.106, 2.14, 2.095], "bader_charge_e": [2.66, 2.7, 2.68, 2.68, 2.68, 2.68, 2.7, 2.66]}, "spacings_between_them_A": [1.556, 1.927, 1.693, 1.905, 1.69, 1.93, 1.555], "their_changes_from_the_crystal's_percent": [-13.8, 6.8, -6.2, 5.6, -6.4, 6.9, -13.9], "each_face's_anions_and_any_foreign_ones_inside": {"top": ["2 O on 3 cations at 2.12 Å, -1.33 e", "2 OH on 1 cation at 1.99 Å, -0.66 e", "1 OH on 2 cations at 2.22 Å, -0.71 e", "1 OH on 3 cations at 2.31 Å, -0.70 e"], "bottom": ["2 O on 3 cations at 2.12 Å, -1.33 e", "2 OH on 1 cation at 1.99 Å, -0.66 e", "1 OH on 2 cations at 2.22 Å, -0.71 e", "1 OH on 3 cations at 2.31 Å, -0.70 e"]}, "cell_A": [[5.615, 0.0, 0.0], [0.0, 7.222, 0.0], [0.0, 0.0, 31.6]], "fractional_positions": {"H": "0.7699 0.4436 0.7791; 0.7591 0.8145 0.7630; 0.4610 0.2358 0.7326; 0.4249 0.6920 0.7211; 0.5752 0.4888 0.2788; 0.5393 0.9458 0.2674; 0.2415 0.3667 0.2370; 0.2299 0.7381 0.2209", "O": "0.7714 0.5301 0.7561; 0.7307 0.9374 0.7517; 0.5393 0.2412 0.7055; 0.0265 0.2562 0.6991; 0.4599 0.6529 0.6925; 0.9627 0.7404 0.6882; 0.5849 0.9918 0.6466; 0.1034 0.0102 0.6448; 0.6304 0.4167 0.6373; 0.1132 0.4756 0.6345; 0.9542 0.7558 0.5912; 0.4617 0.7365 0.5897; 0.3993 0.1763 0.5840; 0.9024 0.2143 0.5741; 0.1017 0.4892 0.5374; 0.5984 0.5025 0.5312; 0.5912 0.9344 0.5245; 0.0908 0.9481 0.5197; 0.9113 0.2326 0.4803; 0.4107 0.2467 0.4756; 0.4041 0.6790 0.4687; 0.9005 0.6916 0.4627; 0.0989 0.9663 0.4258; 0.6020 0.0048 0.4161; 0.5392 0.4447 0.4103; 0.0467 0.4252 0.4089; 0.8880 0.7057 0.3655; 0.3710 0.7641 0.3626; 0.8963 0.1715 0.3551; 0.4148 0.1888 0.3535; 0.0381 0.4410 0.3118; 0.5407 0.5280 0.3074; 0.9741 0.9251 0.3009; 0.4613 0.9403 0.2946; 0.2702 0.2439 0.2484; 0.2293 0.6515 0.2439", "Zr": "0.8306 0.0128 0.6943; 0.8101 0.4870 0.6935; 0.3159 0.2445 0.6478; 0.2431 0.7499 0.6416; 0.7190 0.9800 0.5843; 0.8090 0.4925 0.5831; 0.2078 0.2151 0.5302; 0.3018 0.7218 0.5301; 0.7938 0.9655 0.4699; 0.7003 0.4588 0.4698; 0.1928 0.6882 0.4169; 0.2820 0.2008 0.4158; 0.7575 0.4319 0.3583; 0.6848 0.9369 0.3522; 0.1906 0.6944 0.3064; 0.1698 0.1685 0.3057"}}, "notes_on_the_results": {"doubts": ["ZrO2's free Pbcn crystal isn't quite a minimum in r²SCAN+rVV10. ", "Any faces with which it leaves its phase are passed over, so its faces needn't be those that it has at other thicknesses.", "No barrier towards the lower film was calculated, so this one may only rest on a shoulder on the way there.", "The bare film leaves this phase, so the energy of the change from it includes that, and is only rough. "]}, "run_times": ["a crystal's r²SCAN+rVV10 relaxation in VASP, with steps from PET-MAD, 10 runs (12 to 24 atoms): 274 to 1,537 s each on 16 vCPUs (AMD EPYC, Intel Xeon).", "a search of the faces with the learned potential PET-MAD, 8 runs (48 to 60 atoms): 180 to 786 s each on 16 vCPUs (AMD EPYC, Intel Xeon).", "a film's r²SCAN+rVV10 relaxation in VASP, with steps from PET-MAD, 9 runs (48 to 60 atoms): 427 to 2,192 s each on 16 vCPUs (AMD EPYC, Intel Xeon).", "relaxations with the learned potential PET-MAD, 5 runs (48 to 60 atoms): 37 to 137 s each on 8 vCPUs (AMD EPYC, Intel Xeon).", "a film's single points in VASP, in r²SCAN+rVV10, r²SCAN, PBEsol and the LDA, with Bader's charges by critic2, 2 runs (48 to 60 atoms): 648 to 1,020 s each on 16 vCPUs (AMD EPYC).", "a film's one-shot HSE06 single point in VASP, after one in r²SCAN+rVV10, 2 runs (48 to 60 atoms): 820 to 1,113 s each on 16 vCPUs (AMD EPYC).", "a crystal's single points in VASP, in r²SCAN+rVV10, r²SCAN, PBEsol and the LDA, with Bader's charges by critic2 (12 atoms): 175 s on 8 vCPUs (Intel Xeon).", "a crystal's one-shot HSE06 single point in VASP, after one in r²SCAN+rVV10, 3 runs (12 atoms): 156 to 199 s each on 8 vCPUs (AMD EPYC, Intel Xeon).", "a crystal's single points in VASP, in r²SCAN+rVV10, r²SCAN, PBEsol and the LDA, with Bader's charges by critic2, 2 runs (12 atoms): 179 to 256 s each on 16 vCPUs (AMD EPYC).", "a film's HSE06 single point in VASP, after one in r²SCAN+rVV10 (48 atoms): 7,209 s on 32 vCPUs (AMD EPYC).", "a crystal's HSE06 single point in VASP, after one in r²SCAN+rVV10 (12 atoms): 930 s on 32 vCPUs (Intel Xeon).", "a crystal's r²SCAN+rVV10 relaxation in VASP, with steps from PET-MAD, 2 runs (12 atoms): 330 to 446 s each on 8 vCPUs (Intel Xeon).", "a molecule's r²SCAN+rVV10 relaxation in VASP, and its single points in the other functionals (3 atoms): 457 s on 16 vCPUs (AMD EPYC)."]}